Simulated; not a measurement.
{"formula": "CsK3Na2Sb2", "space_group": "P3m1", "property": "orbital make-up of the electronic states", "method": {"name": "r²SCAN+rVV10, with Löwdin's projections of the states", "program": "our DFT code", "known_error": "In our tests on 61 crystals, our DFT code and VASP agreed within 0.05 eV on a centre and 1 point on a share nine times in ten, but another choice of orbitals often changes a share by 10 to 60% of itself, and typically moves a centre by 0.1 eV, or by 0.3 for an early metal's d and 0.7 for a metal's p."}, "notes": ["Our DFT code projects the states on free atoms' orbitals, made orthogonal by Löwdin's method, and our own script averages over energy, so counts and shares are approximate.", "A shell's centre is the mean energy of the middle 80% of its filled states, over all its element's atoms, and its marks are the means around their 10% and 90% points. Its count includes its share of the bonds, so a formally empty shell has one too.", "Energies are from the valence-band top, and states are counted down to −17 eV. A shell may have gaps between its marks, so its centre is a mean and needn't be a level. Weight in a distant band can pull a mark far out, and the centre too.", "The shares of the highest filled and the lowest empty state are means over any states that are degenerate with them. Those within 0.3 eV can differ, since a flatter band nearby can outweigh that state.", "The empty d shell of Cs isn't projected on, so the other atoms' shares take in part of that weight.", "These states are calculated without spin–orbit coupling, which would split Cs 5p and Sb 5p.", "The remaining notes are on the crystal's structure and ground state.", "Without spin–orbit coupling, a narrow gap in r²SCAN+rVV10 of a compound of Sb, Te, Hg or Tl can be too wide as well as too narrow.", "With spin–orbit coupling a gap in r²SCAN+rVV10 is usually too narrow, so it needn't be nearer the real one than the gap without."], "caution": "Some of these results are doubtful; see the notes after them.", "structure": {"cell": {"a": 5.624, "c": 11.394}, "sites": [["Cs", "1a", 0, 0, 0], ["K", "1a", 0, 0, 0.3316], ["K", "1b", "1/3", "2/3", 0.4974], ["K", "1b", "1/3", "2/3", 0.8169], ["Na", "1c", "2/3", "1/3", 0.1867], ["Na", "1c", "2/3", "1/3", 0.6515], ["Sb", "1a", 0, 0, 0.6549], ["Sb", "1b", "1/3", "2/3", 0.1791]], "relaxed_in": "r²SCAN+rVV10", "starting_structure": "a calculated one from the Open Quantum Materials Database"}, "values": {"filled_shells": {"Cs 5p": {"electrons_per_atom": 6.0, "centre_eV": -9.44, "lower_mark_eV": -9.5, "upper_mark_eV": -9.2}, "K 3p": {"electrons_per_atom": 6.0, "centre_eV": -14.82, "lower_mark_eV": -15.2, "upper_mark_eV": -14.6}, "Sb 5s": {"electrons_per_atom": 1.8, "centre_eV": -7.37, "lower_mark_eV": -7.6, "upper_mark_eV": -7.2}, "Sb 5p": {"electrons_per_atom": 4.7, "centre_eV": -0.5, "lower_mark_eV": -1.2, "upper_mark_eV": -0.1}}, "shares_within_0.3_eV_of_the_valence_band_top_percent": {"Sb 5p": 92, "the rest": 8}, "shares_within_0.3_eV_of_the_conduction_band_bottom_percent": {"Sb 5s": 22, "Sb 5p": 11, "the rest": 67}, "shares_of_the_highest_filled_state_percent": {"Sb 5p": 95, "the rest": 5}, "shares_of_the_lowest_empty_state_percent": {"Sb 5s": 25, "the rest": 74}}, "ground_state": {"method": "r²SCAN+rVV10", "program": "our DFT code", "energy_above_hull_meV_per_atom": 25, "magnetic_order": "none"}, "notes_on_the_results": {"notes": ["The highest energy at which Cs 5p holds most of the states is −9.37 eV, and the next band begins 1.70 eV above that. The highest energy at which K 3p holds most of the states is −14.57 eV, and the next band begins 5.00 eV above that.", "The rest of the states lies in shells that aren't named, such as most elements' outer s, or in no orbital, as between the atoms. At the conduction-band bottom it is so large that the named shells are a poor description. Most metals' empty p shells aren't projected on, so their neighbours' counts and shares take in part of that weight."]}, "run_times": {"this_property": ["Our DFT code, r²SCAN+rVV10 single point with density of states (8 atoms, 108 k-points, 720-point k-mesh for the density of states): 27 s on 16 vCPUs (Intel Xeon)."]}}